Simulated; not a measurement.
{"formula": "Sc2ZrGa2", "space_group": "P4/mbm", "property": "Bader charges", "method": {"name": "r²SCAN, with Bader's analysis of the density", "program": "our DFT code", "known_error": "In our tests on over 100 crystals, our DFT code's and VASP's mean charges of an element differed by 0.01 e in the median, and by about 0.3 e at most, in perchlorates, where our DFT code's match a calculation with all the electrons."}, "notes": ["A Bader charge is not an oxidation state: in a salt it's usually smaller, and in an alloy it also counts how the atoms share the space.", "Our own script averages the atoms' charges, and gives any maximum of the density on a bond between two like atoms of a non-metal or metalloid to those atoms.", "Electrons between the atoms, as in an electride, count as an atom's unless the density has a maximum there.", "The remaining notes are on the crystal's structure and ground state.", "r²SCAN can give a metal moments that are too large, or that the real one lacks, and can choose the wrong order."], "values": {"mean_charges_e": {"Sc": 1.41, "Zr": 0.51, "Ga": -1.67}, "mean_basin_volumes_Å3": {"Sc": 12.4, "Zr": 23.4, "Ga": 26.5}}, "structure": {"cell": {"a": 7.562, "c": 3.536}, "sites": [["Sc", "4g", 0.1759, 0.6759, 0], ["Zr", "2b", 0, 0, 0.5], ["Ga", "4h", 0.3762, 0.8762, 0.5]], "relaxed_in": "r²SCAN", "starting_structure": "a calculated one from the Alexandria database"}, "ground_state": {"method": "r²SCAN", "program": "our DFT code", "energy_above_hull_meV_per_atom": 94, "magnetic_order": "ferromagnetic"}, "run_times": {"this_property": ["Our DFT code, r²SCAN single point with Bader charges (10 atoms, 512 k-points, spin-polarised): 59 s on 16 vCPUs (Intel Xeon)."]}}